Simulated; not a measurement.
{"formula": "SnO2Se2Cl8", "space_group": "C2/c", "property": "orbital make-up of the electronic states", "method": {"name": "r²SCAN+rVV10, with Löwdin's projections of the states", "program": "our DFT code", "known_error": "In our tests on 61 crystals, our DFT code and VASP agreed within 0.05 eV on a centre and 1 point on a share nine times in ten, but another choice of orbitals often changes a share by 10 to 60% of itself, and typically moves a centre by 0.1 eV, or by 0.3 for an early metal's d and 0.7 for a metal's p."}, "notes": ["Our DFT code projects the states on free atoms' orbitals, made orthogonal by Löwdin's method, and our own script averages over energy, so counts and shares are approximate.", "A shell's centre is the mean energy of the middle 80% of its filled states, over all its element's atoms, and its marks are the means around their 10% and 90% points. Its count includes its share of the bonds, so a formally empty shell has one too.", "What a shell has below the lowest energy that is counted, as in the 2s bands of N, O and F, is left out, so its count can be short.", "Energies are from the valence-band top, and states are counted down to −12 eV, or −17 for Sn 5s. A shell may have gaps between its marks, so its centre is a mean and needn't be a level. Weight in a distant band can pull a mark far out, and the centre too.", "The shares of the highest filled and the lowest empty state are means over any states that are degenerate with them. Those within 0.3 eV can differ, since a flatter band nearby can outweigh that state.", "The rest of the states lies in shells that aren't named, such as most elements' outer s, or in no orbital, as between the atoms.", "These states are calculated without spin–orbit coupling, which would split Se 4p and Sn 5p.", "The remaining notes are on the crystal's structure and ground state.", "In a crystal of molecules, the gap in r²SCAN+rVV10 was typically 35 to 45% narrower than by G₀W₀ in our tests."], "structure": {"cell": {"a": 9.008, "b": 9.114, "c": 16.204, "beta": 94.36}, "sites": [["Sn", "4e", 0, 0.1966, 0.25], ["O", "8f", 0.0001, 0.0169, 0.3371], ["Se", "8f", 0.1597, 0.0666, 0.8684], ["Cl", "8f", 0.0102, 0.366, 0.3617], ["Cl", "8f", 0.0661, 0.2488, 0.9329], ["Cl", "8f", 0.2378, 0.0606, 0.4772], ["Cl", "8f", 0.2681, 0.1631, 0.2578]], "relaxed_in": "r²SCAN+rVV10", "starting_structure": "a calculated one from the Materials Project"}, "values": {"filled_shells": {"Sn 5s": {"electrons_per_atom": 0.9, "centre_eV": -7.72, "lower_mark_eV": -14.1, "upper_mark_eV": -4.5}, "Sn 5p": {"electrons_per_atom": 1.0, "centre_eV": -3.32, "lower_mark_eV": -5.6, "upper_mark_eV": -1.8}, "O 2p": {"electrons_per_atom": 4.8, "centre_eV": -2.94, "lower_mark_eV": -6.2, "upper_mark_eV": -0.8}, "Se 4p": {"electrons_per_atom": 2.3, "centre_eV": -4.82, "lower_mark_eV": -5.8, "upper_mark_eV": -2.1}, "Cl 3p": {"electrons_per_atom": 5.3, "centre_eV": -1.41, "lower_mark_eV": -4.2, "upper_mark_eV": -0.3}}, "shares_within_0.3_eV_of_the_valence_band_top_percent": {"Cl 3p": 91, "O 2p": 5, "Se 4p": 1, "the rest": 2}, "shares_within_0.3_eV_of_the_conduction_band_bottom_percent": {"Cl 3p": 42, "Se 4p": 34, "Sn 5s": 12, "O 2p": 2, "the rest": 10}, "shares_of_the_highest_filled_state_percent": {"Cl 3p": 86, "O 2p": 7, "Se 4p": 3, "the rest": 4}, "shares_of_the_lowest_empty_state_percent": {"Cl 3p": 42, "Se 4p": 30, "Sn 5s": 16, "O 2p": 1, "the rest": 11}}, "ground_state": {"method": "r²SCAN+rVV10", "program": "our DFT code", "energy_above_hull_meV_per_atom": 0, "magnetic_order": "none"}, "run_times": {"this_property": ["Our DFT code, r²SCAN+rVV10 single point with density of states (26 atoms, 48 k-points, 324-point k-mesh for the density of states): 78 s on 16 vCPUs (AMD EPYC)."]}}